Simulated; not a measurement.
{"formula": "V6NiGa", "space_group": "Pm-3", "property": "magnetic moments under pressure", "method": {"name": "r²SCAN, from cells of slightly less and more volume with the shape and atoms relaxed, at 0 K", "program": "dft", "known_error": "In our tests of r²SCAN on three strongly magnetic metals, the net moment's fall with pressure was within 12% of the measured one in two of them, but three times too small in YFe₂, and in 29 crystals whose d ln m/d ln V was 1 or more, another meta-GGA found no magnetic order in half, and typically differed by a factor of two in the rest."}, "caution": "The crystal's structure or ground state is in some doubt; see the notes after the results.", "structure": {"cell": {"a": 4.696}, "sites": [["V", "6f", 0.2428, 0, 0.5], ["Ni", "1a", 0, 0, 0], ["Ga", "1b", 0.5, 0.5, 0.5]], "relaxed_in": "r²SCAN", "starting_structure": "a calculated one from the Open Quantum Materials Database"}, "values": {"log_moment_slope_with_log_volume": 1.63, "hydrostatic_bulk_modulus_GPa": 194}, "ground_state": {"method": "r²SCAN", "program": "dft", "energy_above_hull_meV_per_atom": 35, "magnetic_order": "ferromagnetic"}, "notes_on_the_results": {"notes": ["With 2% less and more volume (steps of 0.02 in ln V), and the shape and atoms relaxed, in the same magnetic order, the pressure changes by +4.04 and −3.71 GPa, which is a bulk modulus of 194 GPa.", "The integral of the spin density's size, which is 0.37 μB per atom, changes by −3.24% when squeezed and by +3.28% when stretched, so d ln m/d ln V is 1.63. The net moment changes by −0.087 and +0.086 μB per formula unit.", "The remaining notes are on the crystal's structure and ground state.", "DFT often gives a metal weak moments that the real one lacks, so this one's may not be real."]}, "run_times": {"this_property": ["r²SCAN relaxation in a fixed cell, 3 runs (8 atoms, 864 k-points, spin-polarised): from 6 s (1 step) to 11 s (3 steps) on 16 vCPUs (AMD EPYC), summing to 25 s."]}}